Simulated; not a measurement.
{"formula": "Y2MnHfO6", "space_group": "P2_1/c", "property": "magnetic ordering temperature, exchange couplings and magnons", "method": {"name": "r²SCAN+U (U = 1.7 eV on Mn) fit to collinear orders' energies, with a classical Monte Carlo", "program": "The DFT code and UppASD 6.0.2", "known_error": "On oxides and fluorides with a U it was mostly too low, and came within a quarter of the measured ordering temperature for 7 of 9 in our first test but only 1 of 11 in a second, where it gave 0.1 to 2 times the measured one, and it was far too high for a ferromagnetic iodide."}, "notes": ["These values belong to the calculated collinear order, which may well not be the real one, and another order would have others.", "The couplings are from the energies of collinear orders, with the relaxed crystal held. 17 runs were made, in cells of up to 40 atoms. The k-meshes have 18 to 36 points.", "The model leaves out anisotropy, which can hold a collinear order against a small gain.", "The Curie–Weiss temperature is much rougher than an ordering temperature, and can have the wrong sign where couplings compete.", "A coupling's neighbours are the number of such pairs that an atom of its first site has, on average.", "With the same couplings, quantum spins S would have mean-field and Curie–Weiss temperatures (S + 1)/S times as large as these classical ones.", "With a U the couplings and magnons may still be too strong. Classical spins order too low, which can hide that in the temperature.", "The values leave out spin–orbit coupling.", "The remaining notes are on the crystal's structure and ground state.", "In our tests on oxides of divalent Mn or Ni, the gap in r²SCAN with a U was mostly too narrow, by up to 1.8 eV.", "r²SCAN+U can choose the wrong magnetic order, or give one to a crystal that really has none."], "caution": "Some of these results are doubtful; see the notes after them.", "structure": {"cell": {"a": 5.441, "b": 5.735, "c": 9.631, "beta": 122.97}, "sites": [["Y", "4e", 0.2187, 0.0626, 0.7432], ["Mn", "2a", 0, 0, 0], ["Hf", "2d", 0.5, 0, 0.5], ["O", "4e", 0.1319, 0.1892, 0.437], ["O", "4e", 0.2322, 0.7045, 0.4182], ["O", "4e", 0.4014, 0.0675, 0.2616]], "relaxed_in": "r²SCAN+U (U = 1.7 eV on Mn)", "starting_structure": "a calculated one from the Open Quantum Materials Database"}, "values": {"neel_temperature_K": null, "mean_field_temperature_K": null, "curie_weiss_temperature_K": -8.3, "model_keeps_the_order": false, "magnon_bandwidth_meV": null, "mean_spins_with_what_they_induce_μB": {"Mn": 5.0}, "chief_couplings": [{"pair": "Mn–Mn", "distance_Å": 5.44, "neighbours": 2, "spins": "parallel", "J_meV": 0.03}, {"pair": "Mn–Mn", "distance_Å": 5.6, "neighbours": 4, "spins": "half opposed", "J_meV": 0.01}, {"pair": "Mn–Mn", "distance_Å": 5.7, "neighbours": 4, "spins": "half opposed", "J_meV": -0.09}, {"pair": "Mn–Mn", "distance_Å": 5.73, "neighbours": 2, "spins": "opposed", "J_meV": -0.39}, {"pair": "Mn–Mn", "distance_Å": 7.91, "neighbours": 2, "spins": "opposed", "J_meV": -0.4}, {"pair": "Mn–Mn", "distance_Å": 8.08, "neighbours": 2, "spins": "parallel", "J_meV": -0.14}]}, "ground_state": {"method": "r²SCAN+U", "program": "dft", "energy_above_hull_meV_per_atom": 42, "magnetic_order": "antiferromagnetic"}, "notes_on_the_results": {"notes": ["They are fitted to E = −Σ J e·e over pairs of unit vectors, so a positive J favours parallel spins. There are 6 couplings, out to 8.1 Å, which take in those of longer bonds. The fit has no separate term for one bond within that reach, at 7.91 Å, so its coupling is either missing or taken in by others. The fit misses the energies by 0.00 meV per spin, where those energies span 2.0 meV per spin. One of the orders lies 0.29 meV per spin below the calculated order.", "All of one atom's couplings add up to: Mn +1.36 meV. In such a sum each counts as positive where it favours this order. In the model, parallel spins lie 1.8 meV per spin above this order, with the structure held.", "Cooled in UppASD, the model ends in a spiral or canted state, 0.29 meV per spin below this order. That gain is 29.9% of the cooled state's energy. In that state the Mn–Mn pairs at 5.70 Å that are opposed in this order have a mean cosine of 0.00, and the Mn–Mn pairs at 8.08 Å that are parallel in this order have a mean cosine of −1.00.", "In a classical Monte Carlo (UppASD) the cooled state orders at 5.2 K, against 7.5 K in mean field. Since that state isn't the collinear order that was calculated, neither of its temperatures is given as a value."]}, "run_times": {"this_property": ["r²SCAN+U single point, 16 runs (spin-polarised): from 8 s to 34 s (both of those: 40 atoms, 18 k-points) on 16 vCPUs, summing to 4.7 min.", "r²SCAN+U single point (20 atoms, 36 k-points, spin-polarised): 36 s on 4 vCPUs (Intel Xeon).", "UppASD, classical Heisenberg Monte Carlo temperature scan with the model's ground state (4 spins and 32 couplings per cell, supercells of some thousands of spins): 26 s on 16 vCPUs (Intel Xeon).", "Together these used 85 vCPU-minutes."]}}